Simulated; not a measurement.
{"material": "amorphous SiO₂/largely crystalline HfO₂ with an oxide layer of 50% La and 50% Sc", "family": "dipole layers between amorphous silica and largely crystalline hafnia", "design": {"dopant": "La", "codopant": "Sc", "share": 50}, "added_cations_1e14_per_cm2": {"La": 3.63, "Sc": 3.63}, "method": "Learned potentials made this structure. NEP89 quenched the two films, and PET-MAD relaxed them, and then, with every mass set to 25 u, melted the middle of the stack at 5000 K, held it at 3200 K for 4.5 ps, cooled it to 1400 K in 9 ps and then to 100 K, and relaxed it. r²SCAN at 500 eV (PAW, Γ point, dipole correction) then relaxed it for up to 12 steps, towards 0.12 eV/Å. Atoms tagged 0 stayed where the potentials put them, and those tagged 2 moved as one body. The undoped stacks' and crystalline oxides' values were calculated beforehand in the DFT code, with the same PAW files. A threshold shift is the vacuum step of a blank, which is the same stack with a layer of HfO₂, less this stack's.", "check_against_measurements": "This method missed its check: for six elements, differences between mean shifts were 0.32 V off, where 0.25 was allowed and predicting no change gives 0.44. That supports a large change's direction, and not its size. The other quantities are unchecked. Measured with Sc alone, in other stacks: −0.05 V for a whole film of its oxide, with fixed charge taken out (Adachi et al., ECS Transactions 11(4), 157, 2007).", "limits": "There is no silicon channel, gate metal or fixed charge, and the layer was put at the interface by hand. The potentials have no explicit long-range electrostatics. PET-MAD's energies favour large dipoles more than r²SCAN's do, so it probably exaggerates differences between layers. The slab's free faces can set its gap. The melt's height is fixed by an assumed volume for each oxide, which the added thickness mostly repeats.", "note": "This is one small glass. Its step scatters from glass to glass by 0.6 to 1.2 V, depending on the layer, so only the mean of many is a prediction. A state's shares are as the DFT code divides it among the atoms, and another division would give other shares.", "zero_of_the_shifts": "The blank only adds HfO₂ to HfO₂, which should shift nothing, yet its vacuum step lies 0.26 ± 0.05 V from that of the stack with no layer, for an unknown cause. So the zero of these shifts is unsure by about that much, and those from the blank were mostly more negative than the measured ones.", "threshold_shift_of_all_cells_V": {"mean": -0.437, "standard_error": 0.065, "cells": 128, "mean_from_the_stack_with_no_layer": -0.172}, "r2SCAN": {"vacuum_step_hafnia_less_silica_eV": 0.104, "slab_gap_eV": 3.454, "highest_filled_state_shares": {"O": 0.95, "Si": 0.0, "Hf": 0.05, "Sc": 0.0, "La": 0.0}, "lowest_empty_state_shares": {"O": 0.27, "Si": 0.02, "Hf": 0.05, "Sc": 0.58, "La": 0.07}, "threshold_shift_V": -1.764, "largest_force_left_eV_per_angstrom": 0.102, "dopants": {"La": {"effective_coordination_number": 4.43, "oxygen_bond_angstrom": 2.392, "share_of_its_oxygens_on_Si": 0.36, "share_of_its_oxygens_on_Hf": 0.71}, "Sc": {"effective_coordination_number": 4.94, "oxygen_bond_angstrom": 2.068, "share_of_its_oxygens_on_Si": 0.2, "share_of_its_oxygens_on_Hf": 0.85}}, "Si_O_Si_bridges": 42, "oxygens_on_one_Si": 12, "O_O_bonds": 0}, "structure_from_the_learned_potentials": {"cell_angstrom": [10.5, 10.5, 29.0], "elements": "O O O O O O Si O O O O Si O Si O O O O O O Si Si O O O Si O O Si Si O O Si O O O Si Si O O O Si O Si O Si O O O O O Si Si Si O O Si Si O Si O Si O Si O O O Si O O O Si O Hf Hf O O Hf O Hf Hf O O Hf O O Hf O O O O O Hf Hf Hf O O O O O O Hf O Hf O O O Hf O Hf O Hf Hf Hf O O Hf O O O O O O Hf O O O O O O O O Hf O O O Hf Hf O O Hf Hf O O Sc O O La O Sc Sc O O O O La O O La O La O Sc O", "tags": "01110010100100101010101110010100001011001011010001100111001001001101110112221122112222222111111122212222122211122111112121111222112112212122211111111111111111111111", "positions_angstrom": [[5.513, 0.102, 5.461], [8.378, 9.01, 10.014], [10.128, 8.455, 11.917], [6.472, 6.668, 9.819], [1.048, 9.253, 6.224], [4.401, 6.578, 8.349], [4.341, 3.256, 9.541], [0.268, 1.223, 5.42], [8.443, 7.731, 16.456], [9.171, 1.807, 7.406], [7.974, 6.078, 5.291], [7.606, 9.079, 16.092], [6.774, 4.021, 6.27], [9.333, 6.546, 8.033], [8.098, 0.286, 11.999], [2.059, 8.61, 8.538], [2.525, 10.128, 10.533], [5.366, 3.629, 8.351], [9.44, 6.722, 9.688], [2.837, 3.448, 8.911], [5.279, 7.568, 9.224], [8.251, 4.642, 6.07], [4.563, 4.363, 10.704], [7.638, 9.112, 14.434], [4.894, 3.854, 13.305], [6.03, 10.327, 8.475], [4.247, 4.987, 6.307], [6.646, 0.36, 9.867], [10.263, 1.562, 8.558], [2.658, 8.583, 10.046], [8.074, 7.434, 7.478], [4.642, 2.486, 6.052], [9.298, 1.867, 5.786], [9.106, 3.44, 5.348], [9.43, 0.86, 9.768], [2.879, 0.58, 5.96], [8.17, 0.061, 10.41], [1.72, 6.012, 11.684], [4.71, 0.629, 7.934], [7.489, 8.835, 5.365], [6.908, 3.959, 15.976], [4.408, 0.924, 6.344], [1.917, 7.372, 10.827], [3.525, 9.96, 13.743], [7.22, 0.104, 7.421], [4.519, 4.931, 12.21], [5.75, 8.758, 8.238], [9.016, 5.047, 7.459], [2.831, 7.26, 6.404], [1.901, 2.149, 11.08], [6.452, 0.922, 15.043], [1.318, 0.357, 6.34], [1.547, 7.996, 7.13], [1.608, 3.327, 9.963], [3.123, 5.695, 12.464], [1.341, 4.703, 10.763], [7.268, 7.373, 6.045], [4.265, 6.544, 6.727], [7.901, 7.19, 11.878], [5.257, 3.793, 6.739], [1.049, 0.831, 7.877], [6.994, 5.964, 11.18], [5.643, 7.14, 6.085], [7.098, 10.354, 5.809], [4.305, 1.8, 10.31], [4.26, 8.255, 10.284], [0.276, 7.023, 7.413], [3.105, 1.026, 11.123], [5.68, 6.127, 12.213], [0.25, 2.972, 9.198], [8.124, 0.929, 5.148], [9.12, 7.858, 10.865], [0.049, 2.589, 19.005], [0.414, 1.925, 23.422], [0.414, 7.18, 23.42], [5.666, 3.078, 23.843], [9.385, 5.382, 15.106], [0.706, 4.54, 15.759], [9.168, 8.33, 23.845], [9.165, 9.765, 22.316], [9.233, 9.162, 18.453], [6.256, 6.658, 14.946], [2.159, 8.328, 23.846], [7.414, 7.182, 23.425], [7.413, 0.676, 21.835], [3.913, 0.676, 21.833], [2.164, 4.514, 22.323], [5.664, 8.33, 23.852], [9.164, 5.888, 23.793], [5.533, 9.914, 20.172], [2.21, 9.924, 20.149], [2.218, 7.162, 19.78], [5.015, 0.712, 16.607], [0.617, 0.947, 19.77], [7.683, 5.828, 16.065], [9.1, 5.328, 20.063], [7.417, 3.402, 22.029], [3.914, 5.927, 21.838], [0.417, 5.919, 21.84], [3.938, 7.468, 18.006], [0.416, 3.393, 22.031], [3.913, 7.178, 23.424], [5.661, 0.638, 23.79], [2.163, 9.763, 22.315], [1.836, 8.579, 16.434], [0.414, 8.643, 22.022], [2.167, 5.886, 23.795], [5.666, 4.519, 22.319], [0.488, 6.054, 12.698], [2.1, 8.718, 18.459], [5.704, 4.641, 20.072], [5.664, 9.766, 22.321], [9.168, 4.516, 22.322], [5.552, 8.643, 18.731], [3.897, 10.059, 18.001], [2.091, 4.706, 20.175], [8.256, 0.61, 13.911], [1.671, 2.911, 16.554], [2.162, 3.075, 23.851], [1.824, 6.003, 15.141], [3.914, 3.401, 22.034], [8.472, 10.226, 16.826], [7.943, 2.581, 13.677], [3.846, 5.914, 19.643], [4.762, 8.891, 13.675], [9.163, 0.635, 23.789], [3.915, 8.65, 22.036], [0.413, 0.669, 21.837], [0.359, 3.182, 14.293], [6.076, 9.213, 16.69], [7.413, 5.928, 21.841], [4.729, 2.621, 16.057], [7.222, 6.085, 19.778], [9.164, 3.078, 23.848], [5.662, 5.888, 23.793], [2.466, 1.878, 19.463], [7.414, 1.932, 23.418], [0.473, 5.984, 19.622], [7.413, 8.65, 22.034], [2.163, 0.633, 23.787], [3.913, 1.928, 23.419], [6.09, 2.902, 14.588], [6.914, 5.498, 17.884], [0.59, 10.309, 18.031], [5.525, 3.71, 17.819], [10.057, 0.058, 14.409], [3.81, 4.601, 18.085], [3.521, 7.318, 15.649], [0.642, 5.121, 17.794], [6.366, 7.832, 13.425], [4.05, 0.776, 19.745], [5.382, 1.738, 18.348], [7.723, 4.593, 11.298], [3.546, 0.216, 15.204], [5.45, 7.156, 20.032], [9.631, 4.016, 12.703], [7.563, 8.067, 18.962], [3.604, 0.657, 12.623], [0.202, 7.998, 14.112], [0.101, 7.772, 18.694], [1.177, 0.808, 15.864], [2.204, 9.043, 13.72], [1.814, 3.46, 18.486], [9.384, 10.14, 20.106]]}, "structure_after_r2SCAN": {"cell_angstrom": [10.5, 10.5, 29.0], "elements": "O O O O O O Si O O O O Si O Si O O O O O O Si Si O O O Si O O Si Si O O Si O O O Si Si O O O Si O Si O Si O O O O O Si Si Si O O Si Si O Si O Si O Si O O O Si O O O Si O Hf Hf O O Hf O Hf Hf O O Hf O O Hf O O O O O Hf Hf Hf O O O O O O Hf O Hf O O O Hf O Hf O Hf Hf Hf O O Hf O O O O O O Hf O O O O O O O O Hf O O O Hf Hf O O Hf Hf O O Sc O O La O Sc Sc O O O O La O O La O La O Sc O", "tags": "01110010100100101010101110010100001011001011010001100111001001001101110112221122112222222111111122212222122211122111112121111222112112212122211111111111111111111111", "positions_angstrom": [[5.513, 0.102, 5.461], [8.337, 9.014, 10.014], [10.131, 8.504, 11.886], [6.475, 6.685, 9.814], [1.048, 9.253, 6.224], [4.401, 6.578, 8.349], [4.339, 3.284, 9.541], [0.268, 1.223, 5.42], [8.495, 7.852, 16.355], [9.171, 1.807, 7.406], [7.974, 6.078, 5.291], [7.628, 9.186, 16.027], [6.774, 4.021, 6.27], [9.333, 6.546, 8.033], [8.089, 0.322, 11.984], [2.059, 8.61, 8.538], [2.549, 10.17, 10.503], [5.366, 3.629, 8.351], [9.437, 6.742, 9.676], [2.837, 3.448, 8.911], [5.274, 7.574, 9.227], [8.251, 4.642, 6.07], [4.561, 4.425, 10.663], [7.647, 9.209, 14.368], [4.858, 3.89, 13.245], [6.03, 10.327, 8.475], [4.247, 4.987, 6.307], [6.639, 0.374, 9.859], [10.263, 1.562, 8.558], [2.661, 8.617, 10.045], [8.074, 7.434, 7.478], [4.642, 2.486, 6.052], [9.298, 1.867, 5.786], [9.106, 3.44, 5.348], [9.435, 0.837, 9.749], [2.879, 0.58, 5.96], [8.162, 0.07, 10.406], [1.708, 6.055, 11.658], [4.71, 0.629, 7.934], [7.489, 8.835, 5.365], [6.892, 4.113, 15.863], [4.408, 0.924, 6.344], [1.904, 7.411, 10.802], [3.546, 10.04, 13.719], [7.22, 0.104, 7.421], [4.508, 4.99, 12.17], [5.75, 8.758, 8.238], [9.016, 5.047, 7.459], [2.831, 7.26, 6.404], [1.912, 2.184, 11.074], [6.453, 1.027, 14.99], [1.318, 0.357, 6.34], [1.547, 7.996, 7.13], [1.602, 3.353, 9.959], [3.116, 5.749, 12.423], [1.339, 4.746, 10.728], [7.268, 7.373, 6.045], [4.265, 6.544, 6.727], [7.914, 7.208, 11.869], [5.257, 3.793, 6.739], [1.049, 0.831, 7.877], [6.996, 5.992, 11.179], [5.643, 7.14, 6.085], [7.098, 10.354, 5.809], [4.324, 1.834, 10.301], [4.261, 8.272, 10.282], [0.276, 7.023, 7.413], [3.119, 1.068, 11.104], [5.679, 6.172, 12.199], [0.25, 2.973, 9.192], [8.124, 0.929, 5.148], [9.123, 7.883, 10.858], [0.117, 2.82, 18.895], [0.474, 2.194, 23.348], [0.475, 7.449, 23.346], [5.727, 3.347, 23.769], [9.419, 5.496, 15.044], [0.76, 4.714, 15.762], [9.228, 8.598, 23.77], [9.226, 10.034, 22.242], [9.296, 9.402, 18.384], [6.27, 6.784, 14.908], [2.22, 8.596, 23.772], [7.474, 7.45, 23.351], [7.474, 0.945, 21.761], [3.974, 0.944, 21.759], [2.225, 4.783, 22.249], [5.725, 8.598, 23.778], [9.225, 6.156, 23.719], [5.597, 10.15, 20.097], [2.254, 10.169, 20.069], [2.282, 7.402, 19.703], [5.032, 0.849, 16.546], [0.67, 1.184, 19.689], [7.713, 5.956, 16.002], [9.172, 5.558, 20.004], [7.478, 3.671, 21.954], [3.975, 6.196, 21.764], [0.478, 6.187, 21.766], [4.016, 7.669, 17.957], [0.476, 3.662, 21.957], [3.974, 7.447, 23.35], [5.722, 0.907, 23.716], [2.224, 10.032, 22.241], [1.864, 8.689, 16.383], [0.475, 8.911, 21.948], [2.228, 6.154, 23.72], [5.726, 4.787, 22.245], [0.486, 6.118, 12.674], [2.151, 8.942, 18.389], [5.756, 4.88, 20.006], [5.724, 10.035, 22.246], [9.228, 4.785, 22.248], [5.623, 8.851, 18.694], [3.928, 10.245, 17.945], [2.161, 4.956, 20.094], [8.27, 0.695, 13.889], [1.828, 3.159, 16.509], [2.223, 3.344, 23.777], [1.85, 6.152, 15.058], [3.975, 3.67, 21.96], [8.482, 10.374, 16.716], [7.944, 2.662, 13.641], [3.92, 6.142, 19.576], [4.788, 8.982, 13.669], [9.224, 0.904, 23.714], [3.976, 8.918, 21.961], [0.474, 0.938, 21.762], [0.328, 3.212, 14.395], [6.103, 9.337, 16.628], [7.474, 6.197, 21.766], [4.728, 2.743, 15.98], [7.296, 6.295, 19.707], [9.225, 3.346, 23.774], [5.723, 6.156, 23.719], [2.527, 2.114, 19.408], [7.475, 2.201, 23.344], [0.534, 6.229, 19.572], [7.474, 8.918, 21.96], [2.223, 0.902, 23.713], [3.974, 2.197, 23.345], [6.083, 2.989, 14.523], [7.015, 5.63, 17.824], [0.637, 10.542, 17.929], [5.582, 3.873, 17.738], [10.086, 0.168, 14.352], [3.891, 4.827, 17.997], [3.587, 7.435, 15.656], [0.693, 5.341, 17.73], [6.383, 7.931, 13.372], [4.1, 0.993, 19.683], [5.438, 1.906, 18.264], [7.727, 4.625, 11.298], [3.545, 0.32, 15.161], [5.53, 7.377, 19.98], [9.609, 4.13, 12.79], [7.635, 8.267, 18.872], [3.636, 0.728, 12.596], [0.251, 8.121, 14.135], [0.135, 8.001, 18.65], [1.176, 1.121, 15.751], [2.239, 9.117, 13.637], [1.906, 3.692, 18.446], [9.438, 10.391, 20.018]]}, "run_times": ["melt and quench of 2 cells with the learned potential PET-MAD, 64 runs (164 atoms): 2,180 to 5,998 s each on 4 vCPUs (AMD EPYC, Intel Xeon).", "r²SCAN relaxation, 128 runs (164 atoms): 141 to 934 s each on 16 vCPUs (AMD EPYC, Intel Xeon).", "HSE06 single point, 4 runs (164 atoms): 595 to 769 s each on 16 vCPUs (AMD EPYC, Intel Xeon)."]}